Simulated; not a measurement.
{"formula": "InAlAs2", "space_group": "R3m", "property": "second-order optical susceptibility", "method": {"name": "r²SCAN perturbation theory to third order, for the electrons at low frequency with the ions held, on the structure from r²SCAN+rVV10", "program": "The DFT code, with our own scripts for the figures over directions", "known_error": "In our tests on CdTe, ZnGeP₂, GaAs and ZnO, whose gaps in r²SCAN are under 1.5 eV, the largest entries were 1.2, 1.2, 1.35 and 3.2 times those measured with infrared light (ZnO's by Zu et al., arXiv:2304.14532), and a smaller entry was far rougher."}, "notes": ["The response has local fields but no excitons, and keeps r²SCAN's own gap, which is about 1.1 eV on its k-mesh, though a mesh can miss the band edges.", "d is half of χ⁽²⁾, in Voigt's notation with x along a and z along c. Symmetry, and Kleinman's at low frequency, gives the entries that aren't listed, and all change sign in the inverted crystal.", "A powder's d is Kurtz and Perry's root mean square over orientations, which ignores phase matching. The largest d is a size, without its sign."], "caution": "The crystal's structure or ground state is in some doubt; see the notes after the results.", "structure": {"cell": {"a": 4.149, "c": 20.368}, "sites": [["In", "3a", 0, 0, 0], ["Al", "3a", 0, 0, 0.4989], ["As", "3a", 0, 0, 0.1293], ["As", "3a", 0, 0, 0.6186]], "relaxed_in": "r²SCAN+rVV10", "starting_structure": "a guess, made by putting other elements into another crystal's structure, and relaxing or resizing it with learned potentials"}, "values": {"powder_d_pm_per_V": 47.6, "largest_d_with_pump_and_harmonic_polarised_alike_pm_per_V": 83.7, "light_polarised_for_that_d": "along c", "d_pm_per_V": {"d33": 83.7, "d22": -45.5, "d31": -22.2}, "refractive_indices_for_light_polarised": {"across c": 3.125, "along c": 3.146}, "miller_ratio_pm_per_V": 0.07}, "ground_state": {"method": "r²SCAN+rVV10", "program": "dft", "energy_above_hull_meV_per_atom": 25, "magnetic_order": "none"}, "notes_on_the_results": {"notes": ["Miller's ratio is the powder's d over the cube of the mean linear susceptibility. The run bounds its own numerical error at 0.04 pm/V in an entry of d.", "The remaining notes are on the crystal's structure and ground state.", "The crystal lies 25 meV per atom above another structure of this formula, one from Alexandria in space group I-42d.", "At its size, the gap in r²SCAN+rVV10 is typically 20 to 40% too narrow, by our tests, and can be under half the real one."]}, "run_times": {"this_property": ["r²SCAN DFPT Raman tensors and χ⁽²⁾ with their ground state (4 atoms, 6×6×6 k-mesh, 15×15×15 k-mesh for the density and further k-points of its own for the field's response): 4.4 min on 16 vCPUs (AMD EPYC)."]}}